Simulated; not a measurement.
{"formula": "Sc4CoGa", "space_group": "C2/c", "property": "electric field gradients and quadrupole couplings", "method": {"name": "r²SCAN", "program": "dft", "known_error": "In our tests on 74 crystals, none a known magnet or with a U, 83 quadrupole couplings lay typically 10% from the measured ones, but small ones can be far off, and in four salts with nearly degenerate d orbitals Fe's Mössbauer splittings were mostly 1.6 to 3 times too large."}, "notes": ["The gradients are for atoms at rest. Vzz is the tensor's principal value of largest size. A coupling is the size of eQVzz/h, for the isotope's tabulated quadrupole moment Q (Stone, IAEA, INDC(NDS)-0833, 2021). A site's number counts its element's sites in the structure's order.", "The gradients are those of the magnetic state, whose order, uneven filling of the orbitals or slight distortion can give a site a gradient or an asymmetry that the structure's symmetry forbids. Where it makes a site's atoms differ, the largest is given. An NQR line leaves out the hyperfine field of that order, which would split it.", "The remaining notes are on the crystal's structure and ground state.", "r²SCAN puts the magnetic metals Cr, Fe and Co too low in energy beside many of their compounds, so one that has been made can seem unstable, most of all where that element is among its competing phases.", "r²SCAN can give a metal moments that are too large, or that the real one lacks, and can choose the wrong order."], "caution": "Some of these results are doubtful; see the notes after them.", "values": {"sites": {"Sc1": {"Vzz_1e21_V_per_m2": -3.05, "asymmetry": 0.17, "isotope": "45Sc", "quadrupole_coupling_size_MHz": 16.2, "highest_NQR_line_MHz": 3.47}, "Sc2": {"Vzz_1e21_V_per_m2": -2.3, "asymmetry": 0.81, "isotope": "45Sc", "quadrupole_coupling_size_MHz": 12.3, "highest_NQR_line_MHz": 2.44}, "Co": {"Vzz_1e21_V_per_m2": -2.7, "asymmetry": 0.11, "isotope": "59Co", "quadrupole_coupling_size_MHz": 27.4, "highest_NQR_line_MHz": 5.87}, "Ga": {"Vzz_1e21_V_per_m2": 7.39, "asymmetry": 0.41, "Vzz_axis": "at 70° to its shortest bond (to Sc)", "isotope": "69Ga", "quadrupole_coupling_size_MHz": 30.6, "highest_NQR_line_MHz": 15.7}}}, "structure": {"cell": {"a": 8.123, "b": 12.229, "c": 5.476, "beta": 114.76}, "sites": [["Sc", "8f", 0.1145, 0.1721, 0.0716], ["Sc", "8f", 0.2145, 0.4314, 0.3288], ["Co", "4e", 0, 0.0006, 0.25], ["Ga", "4e", 0, 0.6308, 0.25]], "relaxed_in": "r²SCAN", "starting_structure": "a guess, made by putting other elements into a known structure and scaling its cell"}, "ground_state": {"method": "r²SCAN", "program": "dft", "energy_above_hull_meV_per_atom": 84, "magnetic_order": "ferrimagnetic"}, "notes_on_the_results": {"notes": ["By Löwdin's projections, Ga's p orbital along the axis of Vzz holds 0.98 electrons, and the two across it 1.05 each on average. These counts move charge from anions to cations, so they compare only between sites with like neighbours, and to about 0.03 electron. In our tests an imbalance of under 0.2 electron followed the gradient poorly.", "At Sc1, Sc2 and Co, a coarser mesh of k-points may change the gradient by up to a quarter, or by 0.04 × 10²¹ V/m² where it is small.", "Where the asymmetry is near 1, Vzz's sign and axis say little."]}, "run_times": {"this_property": ["r²SCAN single point with electric field gradients, 2 runs (12 atoms, spin-polarised): 87 s (360 k-points) and 2.5 min (896 k-points) on 16 vCPUs (AMD EPYC).", "r²SCAN single point (12 atoms, 360 k-points, spin-polarised): 98 s on 16 vCPUs (AMD EPYC).", "Together these used 89 vCPU-minutes."]}}